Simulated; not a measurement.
{"formula": "Fe5NiAl6", "space_group": "Cmmm", "property": "electric field gradients and quadrupole couplings", "method": {"name": "r²SCAN", "program": "our DFT code", "known_error": "In our tests on 74 crystals, none a known magnet or with a U, 83 quadrupole couplings lay typically 10% from the measured ones, but small ones can be far off, and in four salts with nearly degenerate d orbitals Fe's Mössbauer splittings were mostly 1.6 to 3 times too large."}, "notes": ["The gradients are for atoms at rest. Vzz is the tensor's principal value of largest size. A coupling is the size of eQVzz/h, for the isotope's tabulated quadrupole moment Q (Stone, IAEA, INDC(NDS)-0833, 2021). A site's number counts its element's sites in the structure's order.", "The gradient at Ni is less sure than the known error says. In our repeats of gradients over 0.3 × 10²¹ V/m² that passed our other checks, our DFT code's and VASP's sizes differed by over a quarter at 17 of 48 sites of Ni and 12 of 44 of Ir, against 4% of all others.", "The gradients are those of the magnetic state, whose order, uneven filling of the orbitals or slight distortion can give a site a gradient or an asymmetry that the structure's symmetry forbids. Where it makes a site's atoms differ, the largest is given. An NQR line leaves out the hyperfine field of that order, which would split it.", "The remaining notes are on the crystal's structure and ground state.", "r²SCAN puts the magnetic metals Cr, Fe and Co too low in energy beside many of their compounds, so one that has been made can seem unstable, most of all where that element is among its competing phases.", "r²SCAN can give a metal moments that are too large, or that the real one lacks, and can choose the wrong order."], "caution": "Some of these results are doubtful; see the notes after them.", "structure": {"cell": {"a": 3.782, "b": 11.419, "c": 6.991}, "sites": [["Fe", "2a", 0, 0, 0], ["Fe", "4i", 0, 0.3349, 0], ["Fe", "4j", 0, 0.3338, 0.5], ["Ni", "2d", 0, 0, 0.5], ["Al", "4l", 0, 0.5, 0.2622], ["Al", "8n", 0, 0.1661, 0.2581]], "relaxed_in": "r²SCAN", "starting_structure": "a calculated one from the Alexandria database"}, "values": {"sites": {"Fe1": {"Vzz_1e21_V_per_m2": 2.69, "asymmetry": 0.1}, "Fe2": {"Vzz_1e21_V_per_m2": 1.11, "asymmetry": 0.14}, "Fe3": {"Vzz_1e21_V_per_m2": -1.24, "asymmetry": 0.88}, "Ni": {"Vzz_1e21_V_per_m2": 2.94, "asymmetry": 0.41, "isotope": "61Ni", "quadrupole_coupling_size_MHz": 11.5, "highest_NQR_line_MHz": 5.91}, "Al1": {"Vzz_1e21_V_per_m2": 0.7, "asymmetry": 0.37, "Vzz_axis": "along a", "isotope": "27Al", "quadrupole_coupling_size_MHz": 2.48, "highest_NQR_line_MHz": 0.724}, "Al2": {"Vzz_1e21_V_per_m2": 0.66, "asymmetry": 1.0, "isotope": "27Al", "quadrupole_coupling_size_MHz": 2.32, "highest_NQR_line_MHz": 0.615}}}, "ground_state": {"method": "r²SCAN", "program": "our DFT code", "energy_above_hull_meV_per_atom": 44, "magnetic_order": "ferrimagnetic"}, "notes_on_the_results": {"notes": ["By Löwdin's projections, Al1's p orbital along the axis of Vzz holds 0.80 electrons, and the two across it 0.87 each on average; Al2's p orbital along the axis of Vzz holds 0.80 electrons, and the two across it 0.86 each on average. These counts move charge from anions to cations, so they compare only between sites with like neighbours, and to about 0.03 electron. In our tests an imbalance of under 0.2 electron followed the gradient poorly.", "At Fe1, Fe2, Fe3 and Ni, a coarser mesh of k-points may change the gradient by up to a quarter, or by 0.04 × 10²¹ V/m² where it is small.", "Where the asymmetry is near 1, Vzz's sign and axis say little.", "The remaining notes are on the crystal's structure and ground state.", "The crystal's relaxation moved far from the starting structure."]}, "run_times": {"this_property": ["Our DFT code, r²SCAN single point with electric field gradients, 2 runs (12 atoms, spin-polarised): 34 s (540 k-points) and 58 s (1,344 k-points) on 16 vCPUs (AMD EPYC).", "Our DFT code, r²SCAN single point (12 atoms, 540 k-points, spin-polarised): 37 s on 16 vCPUs (AMD EPYC).", "Together these used 34 vCPU-minutes."]}}